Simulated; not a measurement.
{"formula": "Zr5Si3", "space_group": "P6_3/mcm", "property": "relaxed structure and ground state", "method": {"name": "BEEF-vdW", "program": "VASP 6.6.1", "in_general": "The crystal is relaxed with density functional theory in VASP, a plane-wave PAW code, using BEEF-vdW, a nonlocal van der Waals functional that was trained on molecules, solids and surfaces, with spin. DFT starts from a learned potential's guess (PET-MAD or PET-OMat) where that lies near the starting structure, and from the starting structure too where the guess goes far. A few collinear magnetic orders are tried wherever a moment survives, and the relaxation keeps the starting symmetry unless such an order lowers it. All this is at 0 K, for perfectly ordered crystals, without zero-point energy, spin–orbit coupling or a Hubbard U. VASP gives the energies, forces and stresses, and our own optimiser moves the atoms and the cell, with the stress corrected for the finite cutoff."}, "structure": {"cell": {"a": 7.995, "c": 5.572}, "sites": [["Zr", "4d", "1/3", "2/3", 0], ["Zr", "6g", 0.2529, 0, 0.25], ["Si", "6g", 0.6099, 0, 0.25]], "relaxed_in": "BEEF-vdW", "starting_structure": "a measured one from the Crystallography Open Database", "before_relaxation": {"space_group": "P6_3/mcm", "cell": {"a": 7.886, "c": 5.558}, "sites": [["Zr", "4d", "1/3", "2/3", 0], ["Zr", "6g", 0.25, 0, 0.25], ["Si", "6g", 0.61, 0, 0.25]]}}, "values": {"volume_Å3_per_atom": 19.28, "density_g_per_cm3": 5.82, "formation_energy_eV_per_atom": -0.817, "band_gap_eV": 0.0, "magnetic_order": "none"}, "measured": ["Measured at an unlisted temperature: a = 7.886 Å and c = 5.558 Å (Monatshefte für Chemie 84, 677, 1953; COD 1540890). The relaxed volume is 3.0% larger. In the measured cell, the relaxed fractional coordinates put every atom within 0.03 Å of its measured place."], "notes_on_the_results": {"notes": ["Relaxed Zr₅Si₃: space group P6_3/mcm, 16 atoms in the primitive cell, 19.28 Å³ per atom, 5.82 g/cm³", "Neighbours: Zr1 has 8 Zr (2 at 2.79 and 6 at 3.34 Å) and 6 Si at 2.84 Å. Zr2 has 5 Si (2 at 2.74, 1 at 2.85 and 2 at 2.99 Å) and 10 Zr (4 at 3.34, 4 at 3.44 and 2 at 3.50 Å). Si has 9 Zr at 2.74 to 2.99 Å. The shortest Si–Si distance is 3.29 Å.", "Formation energy: −0.817 eV per atom, from hcp Zr (space group P6_3/mmc) and Si (space group Fd-3m).", "Magnetism: no moments. No lower state came from starting with parallel spins.", "Band gap (BEEF-vdW): none, so it is a metal. The density of states at the Fermi level, averaged over about 0.1 eV, is 0.44 per eV per atom."]}, "run_times": {"this_calculation": ["VASP, BEEF-vdW single point, 4 runs (16 atoms): from 72 s (36 k-points, spin-polarised, light settings) to 2.0 min (175 k-points) on 32 vCPUs, summing to 6.1 min.", "The learned potential PET-OMat, finite-difference Hessian to precondition DFT's relaxation, 2 runs (16 atoms): 8 to 10 s each on 4 vCPUs (Intel Xeon).", "VASP, BEEF-vdW relaxation, 2 runs (16 atoms): 3.6 min (96 k-points, 5 steps) and 4.1 min (175 k-points, 3 steps) on 32 vCPUs.", "VASP, BEEF-vdW single point with band energies (16 atoms, 175 k-points, bands at 68 k-points): 3.8 min on 32 vCPUs (AMD EPYC).", "Together these used 9.4 vCPU-hours."]}}